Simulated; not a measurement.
{"formula": "C8H8NO9Pr", "space_group": "P-1", "property": "relaxed structure and formation energy", "method": {"name": "r²SCAN+rVV10", "program": "our DFT code", "known_error": "On molecular and organic crystals with hydrogen in our tests, none with a Hubbard U, it put 14 formation energies 0.1 eV per atom below their measured enthalpies, and made volumes 5% too small, on average. Its competing phases and elements may have used any of our builds. Put on one zero, their energies agreed within 0.13 meV per atom in nine of ten, but about one magnetic run in fifty ended in another state."}, "notes": ["DFT took every step of the relaxation. No distortion of lower symmetry was looked for, except any that an order of spins or orbitals brings, so the crystal may be unstable against one.", "The hull is built from a list of measured and predicted phases of these elements, in the same method. Most of those were relaxed by a learned potential and then loosely by DFT, which in a few left the potential's cell as it was.", "The formation energy leaves out zero-point energy, which matters with so much hydrogen, and in our tests those of compounds rich in N–H bonds lay 0.06 to 0.19 eV per atom below their measured enthalpies.", "An organic compound can lie far above the hull and still keep, since its bonds change only over high barriers.", "The groups are judged by their atoms' distances, and leave out bonds to metals.", "A label such as H1 counts that element's sites, in the structure's order.", "Our list of phases has no other structure of this formula, so none was compared.", "Pr is calculated as trivalent, with its 4f electrons held in the core, so their moment and levels are left out. Its PAW file is pslibrary's, regenerated with an added f projector that was set by agreement with VASP.", "Holding 4f in the core leaves false steps in formation energy from one lanthanide to the next. In our tests against measurement, and relative to La₂O₃, the sesquioxides in plain r²SCAN are bound too weakly by 0.4 eV for each Pr, 0.25 for Nd and 0.1 for Sm, and too strongly by up to 0.1 for Tb to Er and 0.2 for Tm. Gd's and Lu's, with 4f in the valence, are 0.15 and 0.2 too weak on that scale. The steps are smaller in alloys. The energy above the hull mostly cancels these steps. A frozen 4f shell overstates the lanthanides' contraction. In our r²SCAN tests against measured cells, insulators' volumes were typically 2% too large with Pr or Nd and 1 to 2% too small with Dy to Tm, against 0.5% too large with Y, La or Lu. Pr's filled 4f level can really lie above the anions' bands, and narrow the gap greatly. Pr₂O₃'s measured optical gap is 3.9 eV (quoted by Boust et al., arXiv:2110.00400), while in our test HSE06 gave 5.3 with Pr's 4f shell frozen.", "The gap in r²SCAN+rVV10 is usually too narrow, unless a real 4f level lies inside it."], "caution": "Some of these results are doubtful; see the notes after them.", "structure": {"cell": {"a": 7.444, "b": 8.434, "c": 9.337, "alpha": 110.63, "beta": 103.9, "gamma": 100.37}, "sites": [["N", "2i", 0.1812, 0.4734, 0.3732], ["H", "2i", 0.0757, 0.3269, 0.9313], ["H", "2i", 0.059, 0.1601, 0.7806], ["H", "2i", 0.0118, 0.1335, 0.5266], ["H", "2i", 0.0983, 1.0941, -0.0007], ["H", "2i", 0.2319, 0.567, 0.334], ["H", "2i", 0.308, 0.1886, 0.0996], ["H", "2i", 0.315, 0.3819, 0.6954], ["H", "2i", 0.4109, 0.6078, 0.5856], ["Pr", "2i", 0.3471, 0.8475, 0.1085], ["C", "2i", 0.0119, 0.341, 0.2731], ["C", "2i", 0.0495, 0.785, 0.6652], ["C", "2i", 0.0616, 0.2308, 0.4833], ["C", "2i", 0.236, 0.9263, 0.7526], ["C", "2i", 0.2301, 0.37, 0.579], ["C", "2i", 0.2858, 0.4915, 0.5205], ["C", "2i", 0.4287, 0.4532, 0.0305], ["C", "2i", 0.4846, 0.905, 0.4952], ["O", "2i", 0.0098, 0.7907, 0.1462], ["O", "2i", 0.0707, 0.6588, 0.8606], ["O", "2i", 0.1988, 0.0932, 0.0871], ["O", "2i", 0.265, 0.0591, 0.7188], ["O", "2i", 0.2963, 0.5189, 0.0586], ["O", "2i", 0.3673, 0.9086, 0.8565], ["O", "2i", 0.3896, 0.7812, 0.358], ["O", "2i", 0.4584, 0.3175, 0.0461], ["O", "2i", 0.4444, 0.1111, 0.3768]], "relaxed_in": "r²SCAN+rVV10", "before_relaxation": {"source": "a measured one from the Crystallography Open Database", "space_group": "P-1", "cell": {"a": 7.582, "b": 8.643, "c": 9.375, "alpha": 108.99, "beta": 103.92, "gamma": 102.04}, "sites": [["N", "2i", 0.1714, 0.4795, 0.355], ["H", "2i", 0.026, 0.325, 0.912], ["H", "2i", 0.032, 0.203, 0.781], ["H", "2i", 0.0331, 0.1633, 0.516], ["H", "2i", 0.138, 0.98, 0.013], ["H", "2i", 0.209, 0.556, 0.32], ["H", "2i", 0.247, 0.145, 0.062], ["H", "2i", 0.3106, 0.3963, 0.662], ["H", "2i", 0.39, 0.5978, 0.5591], ["Pr", "2i", 0.3631, 0.8426, 0.111], ["C", "2i", 0.0042, 0.348, 0.2612], ["C", "2i", 0.0474, 0.7741, 0.6709], ["C", "2i", 0.0671, 0.2451, 0.4747], ["C", "2i", 0.231, 0.9186, 0.754], ["C", "2i", 0.2339, 0.3845, 0.5629], ["C", "2i", 0.2816, 0.5019, 0.5011], ["C", "2i", 0.4244, 0.4518, 0.0269], ["C", "2i", 0.4957, 0.909, 0.4975], ["O", "2i", 0.0421, 0.7636, 0.17], ["O", "2i", 0.0837, 0.6565, 0.872], ["O", "2i", 0.1958, 0.0717, 0.0927], ["O", "2i", 0.2569, 0.0427, 0.7118], ["O", "2i", 0.3083, 0.526, 0.0661], ["O", "2i", 0.364, 0.9101, 0.8622], ["O", "2i", 0.4208, 0.7859, 0.3641], ["O", "2i", 0.4317, 0.3075, 0.0245], ["O", "2i", 0.4347, 0.0985, 0.3701]]}}, "values": {"formation_energy_eV_per_atom": -1.048, "energy_above_hull_meV_per_atom": 119, "band_gap_eV": 2.84, "gap_is_direct": false, "least_direct_gap_eV": 2.94, "density_g_per_cm3": 2.63, "volume_Å3_per_atom": 9.43, "magnetic_order_without_4f_moments": "none", "covalent_groups_of_non_metals_per_formula_unit": {"C6H4NO3": 1, "H2O": 2, "C2O4": 1}, "dimensions_of_bonding": 2, "is_polar": false, "nearest_neighbours_Å": {"H–O": 0.97, "N–H": 1.03, "H–C": 1.08, "C–O": 1.25, "C–C": 1.37, "Pr–O": 2.46}, "neighbours": {"N": "1 H at 1.03 Å and 2 C at 1.35 and 1.38 Å (C–N–C 125°)", "H1 and H2": "1 O at 0.97 to 0.98 Å, facing 1 O at 1.87 to 1.99 Å (O–H···O 155 to 162°)", "H3, H7 and H8": "1 C at 1.08 to 1.09 Å", "H4": "1 O at 0.97 Å, facing 1 O at 2.03 Å (O–H···O 152°)", "H5": "1 N at 1.03 Å, facing 1 O at 1.88 Å (N–H···O 155°)", "H6": "1 O at 0.99 Å, facing 1 O at 1.70 Å (O–H···O 159°)", "Pr": "10 O at 2.46 to 2.76 Å", "C1": "1 O at 1.25 Å, 1 N at 1.38 Å and 1 C at 1.43 Å", "C2": "3 C (1 at 1.38, 1 at 1.43 and 1 at 1.48 Å)", "C3 and C5": "1 H at 1.08 Å and 2 C at 1.37 to 1.39 Å (C–C–C 118 to 122°)", "C4, C7 and C8": "2 O at 1.25 to 1.27 Å (121 to 127° apart) and 1 C at 1.48 to 1.54 Å", "C6": "1 H at 1.09 Å, 1 N at 1.35 Å and 1 C at 1.37 Å (N–C–C 120°)", "O1 and O3": "2 H at 0.97 to 0.99 Å (101 to 106° apart) and 1 Pr at 2.56 to 2.60 Å", "O2, O5, O7, O8 and O9": "1 C at 1.25 to 1.26 Å and 1 Pr at 2.46 to 2.58 Å", "O4": "1 C at 1.26 Å and 1 Pr at 2.76 Å", "O6": "1 C at 1.27 Å and 2 Pr at 2.54 and 2.61 Å"}, "shortest_distances_of_other_pairs_Å": {"Pr–C": 3.02}, "lowest_mixture_of_other_formulas": [{"formula": "NH4HCO3", "space_group": "Pccn", "share_of_atoms": 0.37, "formation_energy_eV_per_atom": -0.965, "structure_is_from": "the Materials Project"}, {"formula": "Pr2(CO3)3", "space_group": "I2_13", "share_of_atoms": 0.259, "formation_energy_eV_per_atom": -2.436, "structure_is_by_analogy": true}, {"formula": "C", "share_of_atoms": 0.204}, {"formula": "H2O", "space_group": "R-3", "share_of_atoms": 0.167, "formation_energy_eV_per_atom": -1.067, "structure_is_from": "the Materials Project"}], "energy_above_that_mixture_meV_per_atom": 119}, "measured": ["The calculation began from the structure of COD 2221173 (Xu et al., Acta Crystallographica E, 2009, doi:10.1107/S160053680900542X)."], "notes_on_the_results": {"notes": ["The crystal's relaxation moved far from the starting structure.", "Through its 10 O, Pr shares an edge with 1 Pr. That count leaves out N and C.", "The strongest bonds, judged by their lengths, form layers, and the shortest contact between those is H–O at 1.87 Å. Between atoms other than H it is O–O at 2.81 Å.", "Started from a learned potential's guess instead, DFT ends with 38 of the 54 atoms over 0.15 Å from the places that are given, by up to 1.42 Å for H, in a cell that is strained by up to 7%. That is 20 meV lower for all 54 atoms together, though on another k-mesh.", "The formation energy is relative to N₂ molecules, H₂ molecules, double hcp Pr, graphite and O₂ molecules.", "No moments survive from a start with parallel spins.", "The band gap is indirect, from the zone-boundary point k = (0.5, 0.5, −0.5) to the zone-boundary point k = (0, 0.5, −0.5). The least direct gap lies at a point near k = (0.1, 0.36, −0.45). Here k is in the reciprocal axes of the conventional cell."]}, "run_times": {"relaxation_and_ground_state": ["The learned potential PET-OMat, first guess at the structure, which DFT may not use (54 atoms): 40 s on 4 vCPUs (AMD EPYC).", "Our DFT code, r²SCAN+rVV10 single point, 2 runs (54 atoms, 3×3×3 k-mesh, spin-polarised): 21 to 25 s each on 16 vCPUs (AMD EPYC).", "Our DFT code, r²SCAN+rVV10 relaxation, 5 runs (54 atoms): from 29 s (80 k-points, 2 steps) to 58 s (3×3×3 k-mesh, 15 steps) on 16 vCPUs (AMD EPYC), summing to 3.2 min.", "Our DFT code, r²SCAN+rVV10 single point with band energies, 3 runs (54 atoms, 3×3×3 k-mesh): from 15 s (bands at 15 k-points) to 29 s (bands at 93 k-points) on 16 vCPUs (AMD EPYC), summing to 68 s.", "Together these used 84 vCPU-minutes."]}}